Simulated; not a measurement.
{"formula": "Fe(C4H4N8)(SCN)2·2H2O", "space_group": "P-1", "property": "band gap under pressure", "method": {"name": "r²SCAN+rVV10, from cells of slightly less and more volume with the shape and atoms relaxed, at 0 K", "program": "dft", "known_error": "In our tests of r²SCAN on nine mostly stiff crystals without moments, the gap's dE/d ln V was on average 1.0 eV from the measured one and its dE/dP 7 meV per GPa, though a soft crystal's error per GPa can be many times that."}, "notes": ["Its molecules, chains or layers are only weakly bound to one another, so the modulus, and any slope per GPa, is rough."], "caution": "Some of these results are doubtful; see the notes after them.", "values": {"gap_slope_with_pressure_meV_per_GPa": -5.7, "gap_slope_with_log_volume_eV": 0.09, "least_direct_gap_slope_with_log_volume_eV": -0.25, "hydrostatic_bulk_modulus_GPa": 15.1}, "structure": {"cell": {"a": 5.861, "b": 6.671, "c": 8.668, "alpha": 84.17, "beta": 82.53, "gamma": 70.99}, "sites": [["Fe", "1a", 0, 0, 0], ["C", "2i", 0.0681, 0.7643, 0.7222], ["C", "2i", 0.2396, 0.3575, 0.2497], ["C", "2i", 0.3174, 0.1649, 0.7449], ["O", "2i", 0.3054, 0.7701, 0.041], ["N", "2i", 0.0369, 0.353, 0.3462], ["N", "2i", 0.0559, 0.5608, 0.5139], ["N", "2i", 0.0624, 0.1729, 0.1467], ["N", "2i", 0.1742, 0.1158, 0.835], ["N", "2i", 0.2575, 0.249, 0.1295], ["H", "2i", 0.2295, 0.7998, 0.6717], ["H", "2i", 0.3614, 0.4392, 0.2735], ["H", "2i", 0.3279, 0.764, 0.1518], ["H", "2i", 0.4574, 0.7881, 0.9863], ["S", "2i", 0.4784, 0.7643, 0.3735]], "relaxed_in": "r²SCAN+rVV10", "starting_structure": "a measured one from the Crystallography Open Database"}, "ground_state": {"method": "r²SCAN+rVV10", "program": "dft", "energy_above_hull_meV_per_atom": 336, "band_gap_eV": 0.68, "magnetic_order": "none"}, "notes_on_the_results": {"notes": ["With 2% less and more volume (steps of 0.02 in ln V), and the shape and atoms relaxed, the pressure changes by +0.33 and −0.27 GPa, which is a bulk modulus of 15.1 GPa. Each 1% of volume changes a by 0.13%, b by 0.57% and c by 0.05%, and the angles too.", "The r²SCAN+rVV10 gap changes by −3 meV when squeezed and by +1 meV when stretched, so dE/d ln V is 0.09 eV and dE/dP is −5.7 meV per GPa. The two sides differ, so that slope is rough.", "The least direct gap changes by +4 meV when squeezed and by −6 meV when stretched, so its dE/d ln V is −0.25 eV and its dE/dP is 16.2 meV per GPa.", "A slope of under 1 eV in the volume is within the method's error, so even its sign is unsure.", "The remaining notes are on the crystal's structure and ground state.", "Its volume ends 8% smaller than in the measured structure from which it began. The calculation leaves out thermal and zero-point expansion.", "An atom of Fe has a shortest bond of 1.90 Å, against 2.11 in the starting structure. So it may have ended in a lower spin state than the real crystal's, and then the structure, moments and gap aren't the real one's.", "At its size, the gap in r²SCAN+rVV10 is typically 20 to 40% too narrow, by our tests, and can be under half the real one."]}, "run_times": {"this_property": ["r²SCAN+rVV10 relaxation in a fixed cell, 9 runs (29 atoms, 140 k-points): from 23 s (1 step) to 70 s (9 steps) on 16 vCPUs (AMD EPYC), summing to 7.7 min.", "r²SCAN+rVV10 single point with band energies, 3 runs (29 atoms, bands at 78 k-points): from 13 s (80 k-points) to 16 s (90 k-points) on 16 vCPUs (AMD EPYC), summing to 43 s.", "Together these used 2.2 vCPU-hours."]}}